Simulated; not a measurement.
{"formula": "LiSbS2", "space_group": "C2/c", "property": "large polarons", "method": {"name": "r²SCAN, by Fröhlich's model and Feynman's solution of it, from the band masses, the Born charges and the vibrations at Γ", "program": "dft", "known_error": "In our tests on six simple semiconductors and halides, the electrons' coupling lay within 20% of the value that follows from measurements in five (listed by Devreese, arXiv:cond-mat/0004497) and was half of it in CuCl (whose measured phonon we took from memory), and holes, edges of d or f bands and compounds of Pb, Bi or Po weren't tested."}, "notes": ["Spin–orbit coupling is left out. Where an edge is made of the levels of Sb, other than s levels, it can change that carrier's mass severalfold, and the other values change with the mass.", "Masses are in electron masses, at the polar phonons' energy from each band edge, and α is the Fröhlich coupling. The model leaves out short-range forces, which can trap a carrier whatever its α.", "Here k is in the reciprocal vectors of the cell that is given.", "The remaining notes are on the crystal's structure and ground state.", "A real form can lie above another if it is made at high pressure or temperature. DFT can also misrank two forms, as r²SCAN puts rutile above anatase, and hcp Co above bcc."], "caution": "Some of these results are doubtful; see the notes after them.", "structure": {"cell": {"a": 7.962, "b": 7.979, "c": 6.721, "beta": 126.03}, "sites": [["Li", "4e", 0, 0.1262, 0.25], ["Sb", "4e", 0, 0.6441, 0.25], ["S", "8f", 0.2288, 0.1531, 0.7422]], "relaxed_in": "r²SCAN", "starting_structure": "a calculated one from the Materials Project"}, "values": {"electron_frohlich_coupling": null, "electron_polaron_binding_meV": null, "electron_polaron_mass_m_e": null, "hole_frohlich_coupling": 1.03, "hole_polaron_binding_meV": 31, "hole_polaron_mass_m_e": 0.3, "mean_longitudinal_polar_phonon_meV": 29}, "ground_state": {"method": "r²SCAN", "program": "dft", "energy_above_hull_meV_per_atom": 15, "magnetic_order": "none"}, "notes_on_the_results": {"notes": ["ε∞ is 9.32 and ε₀ is 76.4, and 1/ε∞ − 1/ε₀, as a mean over directions, is 0.0902. The longitudinal polar modes that screen most lie between 15 and 41 meV.", "Electrons, at a point near k = (0.95, 0, −0.41): the conductivity mass is 0.36, and α uses ⟨√m⟩² = 0.43. Summed over the polar modes, α is 1.34, and with a mean phonon of 30 meV the length √(ħ/2mω) is 17.3 Å. The polaron is bound by 41.0 meV, and its mass is 0.52. With the band's anisotropy, the coupling adds to the polaron's mass, to first order, as α = 1.93 would in a round band. By direction and band, the masses run from about 0.12 to 7.3 or more, so one mass stands for them only roughly. The conductivity mass and the polaron's mass are unsure, since they depend on how the band is interpolated and averaged between the calculated directions. The band is no ellipsoid, and by a rough estimate its warping could change the polaron's mass by over a fifth. None of these numbers for the electrons counts as a value, since in some directions their band turns back short of the energy at which its mass is fitted, so that the fitted masses jump from one direction to the next.", "Holes, at the zone-boundary point k = (0, 1, 0): the conductivity mass is 0.24, and α uses ⟨√m⟩² = 0.26. Summed over the polar modes, α is 1.03, and with a mean phonon of 29 meV the length √(ħ/2mω) is 22.5 Å. The polaron is bound by 30.6 meV, and its mass is 0.30. By direction and band, the masses run from about 0.15 to 0.59 or more, so one mass stands for them only roughly.", "Each band within 0.12 eV of an edge is calculated out to 0.4 Å⁻¹ from it, and interpolated smoothly between the calculated directions. The conductivity mass is from the carriers' mean squared speed in those bands, by Boltzmann's weights. Their kT is set to two fifths of the phonons' energy, so that a parabolic band's current would be carried at that energy.", "For the coupling and the range of masses, a band is taken as a parabola in each direction, which understates α and the polaron's mass where it flattens further out. Where it doesn't reach the phonons' energy, the parabola is fitted where it comes nearest to that, and is rough. In the coupling, a split-off band counts by its Boltzmann factor at 300 K, or is left out if it's over 0.04 eV away and flat in some direction. A polaron's mass is the conductivity mass times the factor that Feynman's whole solution gives for the ellipsoid that best fits its band.", "With so narrow a calculated gap, ε∞ and a light band's mass can be far off, and the polarons' values with them.", "The remaining notes are on the crystal's structure and ground state.", "The crystal lies 15 meV per atom above another structure of this formula, one from our own calculations in space group Pnma.", "Without spin–orbit coupling, a narrow gap in r²SCAN of a compound of Sb, Te, Hg or Tl can be too wide as well as too narrow."]}, "run_times": {"this_property": ["r²SCAN DFPT Γ-point phonons, permittivity and Born charges with their ground state (8 atoms, 245 k-points, further k-points of its own for the field's response): 68 s on 16 vCPUs (AMD EPYC).", "r²SCAN DFPT Γ-point phonons with their ground state (8 atoms, 864 k-points): 85 s on 16 vCPUs (AMD EPYC).", "r²SCAN single point with band energies (8 atoms, 128 k-points, bands at 190 k-points): 6 s on 16 vCPUs (AMD EPYC).", "r²SCAN single point with band energies, 2 runs (8 atoms, 128 k-points): 8 s (bands at 1 k-point) and 17 s (bands at 98 k-points) on 4 vCPUs (AMD EPYC).", "Together these used 44 vCPU-minutes."]}}